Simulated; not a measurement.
{"molecule": "SiCl3(NiPr2)", "what": "The cross section and rate for the ionisation of trichloro(diisopropylamino)silane by electrons, with its polarisability, in the gas", "formula": "C6H14Cl3NSi", "ligands": {"NiPr2": "diisopropylamido"}, "about": "Each species is calculated as one molecule in vacuum, in its lowest form found. Molecules are chosen to fill series, and some have never been made.", "series": ["The ions of MCl3(NiPr2), in the gas", "The ions of Si(NiPr2)X3, in the gas", "The ions of SiCl3X, in the gas", "The ions of SiClₙ(NiPr2), in the gas"], "method": {"structure": "The lowest form found of the neutral, a singlet, from starts that the learned potential OrbMol-v2 proposed. It was relaxed in ωB97X-D3(BJ), in PySCF.", "cross_section": "The binary-encounter-Bethe (BEB) model of Kim and Rudd (Phys. Rev. A 50, 3954), a formula with no fitted constant, on the binding and kinetic energies of Hartree–Fock orbitals from PySCF 2.15.1. Those are in def2-TZVP. The level with the largest share (98%) of the orbital that ωB97X-D3(BJ)'s ion lacks is moved to ωB97M-V's vertical ionisation energy, as is any that lies above that, and the others keep Hartree–Fock's energies, which are often too deep. The rates depend strongly on those levels, so they're rougher than the peak. It's the total over all the ions that a collision gives, but leaves out excitation followed by autoionisation. Orbitals of like energies are listed together. Atoms beyond Ne have that basis uncontracted, and SBKJC core potentials, after Huo and Kim (Chem. Phys. Lett. 319, 576). Ionisation from those cores is left out.", "on_G₀W₀'s_levels": "The same sum, on ωB97X-D3(BJ)'s orbitals in that basis, with their binding energies from PySCF's G₀W₀ (density-fitted, by analytic continuation), and with no level moved. Each estimates a band of the photoelectron spectrum, without spin–orbit coupling, though beyond about 20 eV a real band often breaks up into satellites. Levels that DFT puts deeper than 40 eV only keep DFT's energies, and are marked so. A level's make-up is Löwdin's, in the free atoms' orbitals.", "dipole_and_polarisability": "ωB97M-V without its VV10 term, in PySCF, with all electrons in x2c-TZVPPall and diffuse functions. The polarisability is the electronic part alone, from the dipole in small static fields."}, "checks_against_measurements": ["On 13 measured peak cross sections of main-group molecules (etchants, CO2 and halides of Si, Ga, Ge and Sn), BEB on Hartree–Fock's levels is off by a mean of 1.54 Å² (20.6%), and it misses the limits that were set beforehand (20% in values, 50% in their differences, and 85% of those with the right sign). Its mean signed error is -9.8%, and its largest is 3.71 Å². Its differences between related molecules are 38% off, and 10 of the 11 that are clearly not zero have the right sign. On those 13, BEB on G₀W₀'s levels is off by 22.7%, and misses the limits too. On 7 more (alcohols, oxides of nitrogen and C2H2), which are too few to judge, the two are off by 12.5% and 20.6%, or 16.1% and 19.5% with a rough value for SiMe4.", "The rates, and the cross sections away from the peak, aren't checked.", "On 240 measured photoelectron bands up to 20 eV, of 50 small closed-shell molecules with no metal (matched in order), G₀W₀ is off by a mean of 0.24 eV (1.6%) and at most 1.0 eV, which passes the limit of 3% that was set beforehand. On 58 measured first bands of closed shells, many with heavy atoms, G₀W₀ is off by a mean of 0.15 eV (1.3%) and at most 0.5 eV, which passes the limit of 3% that was set beforehand. Radicals' aren't checked.", "On 16 measured polarisabilities (of hydrides, halides, three metallocenes and OsO4), ωB97M-V is off by a mean of 0.31 Å³ (3.6%), which passes the limit of 6% that was set beforehand, as do its trends. It had no case like this one, so this counts as unchecked."], "vertical_ionisation_energy_eV": {"ωB97M-V": 8.71, "PBE0-D3(BJ)": 8.5, "r²SCAN-D4": 8.35, "B2GP-PLYP-D3(BJ)": 8.69}, "Hartree–Fock_orbitals_[binding_eV,kinetic_eV,electrons]": [[10.2, 44.6, 2, "moved to the ionisation energy"], [12.2, 25.1, 2], [12.3, 31.4, 2], [12.7, 26.3, 4], [13.0, 31.3, 2], [13.3, 33.5, 2], [13.4, 24.0, 4], [13.8, 27.6, 2], [14.0, 31.8, 4], [14.8, 27.3, 6], [15.4, 22.9, 4], [15.5, 27.4, 2], [16.2, 27.2, 4], [16.8, 28.5, 2], [17.3, 26.6, 2], [18.2, 25.3, 2], [19.0, 27.6, 2], [21.4, 33.6, 2], [22.7, 34.3, 2], [25.6, 34.9, 4], [27.4, 39.0, 2], [29.1, 35.5, 2], [29.8, 15.3, 4], [30.9, 14.3, 2], [33.5, 42.4, 2], [305.9, 435.9, 12], [423.3, 601.8, 2]], "BEB_cross_section_Å²": {"10 eV": 0.191, "12 eV": 0.492, "15 eV": 2.47, "20 eV": 8.85, "30 eV": 18.4, "50 eV": 26.7, "70 eV": 28.5, "100 eV": 27.8, "200 eV": 22.0, "500 eV": 12.8, "1000 eV": 7.73}, "its_peak": {"eV": 75, "Å²": 28.6}, "BEB_rate_coefficient_for_Maxwellian_electrons_m³_per_s": {"kT = 2 eV": {"value": 4.5e-16, "with_the_methods'_highest_and_lowest_ionisation_energies": [4.5e-16, 5.1e-16]}, "kT = 3 eV": {"value": 4.1e-15, "with_the_methods'_highest_and_lowest_ionisation_energies": [4.1e-15, 4.4e-15]}, "kT = 5 eV": {"value": 3.1e-14, "with_the_methods'_highest_and_lowest_ionisation_energies": [3.1e-14, 3.2e-14]}, "kT = 10 eV": {"value": 1.8e-13, "with_the_methods'_highest_and_lowest_ionisation_energies": [1.8e-13, 1.8e-13]}}, "on_G₀W₀'s_levels": {"G₀W₀_levels_[binding_eV,kinetic_eV,electrons,make-up]": [[9.1, 45.6, 2, "64% N 2p"], [11.5, 25.8, 2, "95% Cl 3p"], [11.5, 31.9, 2, "44% Cl 3p, 28% C 2p"], [11.8, 25.3, 2, "94% Cl 3p"], [11.9, 27.9, 2, "71% Cl 3p"], [12.1, 31.7, 2, "38% C 2p, 29% Cl 3p"], [12.5, 34.2, 2, "71% C 2p, 25% H 1s"], [12.6, 24.0, 4, "85% Cl 3p"], [12.8, 27.8, 2, "52% Cl 3p, 26% C 2p"], [13.0, 32.8, 4, "54% C 2p, 30% H 1s"], [13.9, 27.8, 6, "49% C 2p, 32% H 1s"], [14.4, 22.4, 2, "71% Cl 3p"], [14.4, 25.8, 4, "44% C 2p, 30% Cl 3p"], [15.1, 27.9, 4, "57% C 2p, 26% H 1s"], [15.3, 28.3, 2, "49% C 2p"], [16.0, 27.8, 2, "45% C 2p"], [16.8, 26.0, 2, "50% C 2p"], [17.4, 28.3, 2, "31% C 2p, 21% Cl 3p"], [19.1, 33.2, 2, "20% N 2p, 20% C 2p"], [20.3, 34.7, 2, "27% C 2s, 26% H 1s"], [22.6, 35.8, 4, "48% C 2s, 33% H 1s"], [23.8, 39.9, 2, "39% C 2s, 21% H 1s"], [25.1, 15.4, 4, "83% Cl 3s"], [25.2, 36.5, 2, "58% C 2s"], [26.1, 15.1, 2, "70% Cl 3s"], [28.4, 41.8, 2, "38% N 2s, 27% C 2s"], [279.9, 435.5, 12, "99% C 1s", "DFT's"], [392.2, 601.3, 2, "100% N 1s", "DFT's"]], "BEB_cross_section_Å²": {"10 eV": 0.126, "12 eV": 0.528, "15 eV": 3.7, "20 eV": 11.3, "30 eV": 22.0, "50 eV": 30.7, "70 eV": 32.3, "100 eV": 31.2, "200 eV": 24.3, "500 eV": 14.1, "1000 eV": 8.46}, "its_peak": {"eV": 72, "Å²": 32.3}, "BEB_rate_coefficient_for_Maxwellian_electrons_m³_per_s": {"kT = 2 eV": 5.7e-16, "kT = 3 eV": 5.3e-15, "kT = 5 eV": 3.9e-14, "kT = 10 eV": 2.2e-13}, "agreement": "Its first level, at 9.05 eV, is 4% above ωB97M-V's vertical ionisation energy. Its peak is 13% above that on Hartree–Fock's levels, and its rate at kT = 3 eV is 29% above theirs."}, "in_ωB97M-V": {"dipole_moment_D": 3.0, "mean_polarisability_Å³": 21.3}, "atoms_in_ωB97X-D3(BJ)_Å": "Si 0.000 0.000 0.000; Cl -1.550 -0.391 -1.255; Cl 1.030 1.582 -0.786; Cl -0.798 0.701 1.748; C -0.354 -3.411 0.185; C 0.908 -2.684 -0.283; C 1.081 -2.711 -1.803; N 1.003 -1.319 0.266; C 2.131 -1.036 1.181; C 3.482 -1.167 0.475; C 2.045 -1.865 2.463; H -1.262 -2.943 -0.222; H -0.422 -3.395 1.283; H -0.337 -4.461 -0.148; H 1.764 -3.228 0.143; H 2.015 -2.207 -2.093; H 0.247 -2.207 -2.312; H 1.120 -3.751 -2.166; H 2.031 0.022 1.479; H 4.299 -0.876 1.154; H 3.672 -2.203 0.152; H 3.516 -0.515 -0.411; H 2.849 -1.580 3.159; H 2.150 -2.942 2.258; H 1.078 -1.700 2.962", "run_times": ["ωB97X-D3(BJ) relaxations of a neutral species, with its vibrations, and its single points in four functionals and with spin–orbit coupling, and its ions at that structure, its Hartree–Fock orbitals and its dipole in small fields, in PySCF (25 atoms): 1,141 s on 16 vCPUs (AMD EPYC).", "ωB97X-D3(BJ) single points of a neutral and its cation, with the neutral's Hartree–Fock orbitals and G0W0 levels, in PySCF (25 atoms): 340 s on 16 vCPUs (AMD EPYC)."]}